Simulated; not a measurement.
{"formula": "AgI2Br", "space_group": "P2_1/c", "property": "orbital make-up of the electronic states", "method": {"name": "r²SCAN+rVV10, with Löwdin's projections of the states", "program": "our DFT code", "known_error": "In our tests on 61 crystals, our DFT code and VASP agreed within 0.05 eV on a centre and 1 point on a share nine times in ten, but another choice of orbitals often changes a share by 10 to 60% of itself, and typically moves a centre by 0.1 eV, or by 0.3 for an early metal's d and 0.7 for a metal's p."}, "notes": ["Our DFT code projects the states on free atoms' orbitals, made orthogonal by Löwdin's method, and our own script averages over energy, so counts and shares are approximate.", "A shell's centre is the mean energy of the middle 80% of its filled states, over all its element's atoms, and its marks are the means around their 10% and 90% points. Its count includes its share of the bonds, so a formally empty shell has one too.", "Energies are from the valence-band top, and states are counted down to −12 eV, or −17 for I 5p and Br 4p. A shell may have gaps between its marks, so its centre is a mean and needn't be a level. Weight in a distant band can pull a mark far out, and the centre too.", "The shares of the highest filled and the lowest empty state are means over any states that are degenerate with them. Those within 0.3 eV can differ, since a flatter band nearby can outweigh that state.", "The rest of the states lies in shells that aren't named, such as most elements' outer s, or in no orbital, as between the atoms. Most metals' empty p shells aren't projected on, so their neighbours' counts and shares take in part of that weight.", "These states are calculated without spin–orbit coupling, which would split Br 4p and I 5p.", "The remaining notes are on the crystal's structure and ground state.", "With spin–orbit coupling a gap in r²SCAN+rVV10 is usually too narrow, so it needn't be nearer the real one than the gap without."], "caution": "The crystal's structure or ground state is in some doubt; see the notes after the results.", "structure": {"cell": {"a": 8.272, "b": 4.442, "c": 15.819, "beta": 112.95}, "sites": [["Ag", "4e", 0.2005, 0.1359, 0.2399], ["I", "4e", 0.2403, -0.0241, 0.6072], ["I", "4e", 0.4389, 0.7377, 0.8792], ["Br", "4e", 0.1241, 0.0519, 0.8722]], "relaxed_in": "r²SCAN+rVV10", "starting_structure": "a calculated one from the Alexandria database"}, "values": {"filled_shells": {"Ag 4d": {"electrons_per_atom": 9.9, "centre_eV": -2.64, "lower_mark_eV": -3.6, "upper_mark_eV": -1.0}, "I 5p": {"electrons_per_atom": 5.0, "centre_eV": -2.32, "lower_mark_eV": -4.6, "upper_mark_eV": -0.4}, "Br 4p": {"electrons_per_atom": 5.4, "centre_eV": -2.24, "lower_mark_eV": -4.3, "upper_mark_eV": -0.5}}, "shares_within_0.3_eV_of_the_valence_band_top_percent": {"I 5p": 59, "Br 4p": 23, "Ag 4d": 17, "the rest": 2}, "shares_within_0.3_eV_of_the_conduction_band_bottom_percent": {"I 5p": 80, "Br 4p": 11, "Ag 4d": 2, "the rest": 7}, "shares_of_the_highest_filled_state_percent": {"I 5p": 49, "Br 4p": 32, "Ag 4d": 18, "the rest": 2}, "shares_of_the_lowest_empty_state_percent": {"I 5p": 78, "Br 4p": 9, "Ag 4d": 2, "the rest": 12}}, "ground_state": {"method": "r²SCAN+rVV10", "program": "our DFT code", "energy_above_hull_meV_per_atom": 43, "magnetic_order": "none"}, "notes_on_the_results": {"notes": ["The remaining notes are on the crystal's structure and ground state.", "At its size, the gap in r²SCAN+rVV10 is typically 20 to 40% too narrow, by our tests, and can be under half the real one."]}, "run_times": {"this_property": ["Our DFT code, r²SCAN+rVV10 single point with density of states (16 atoms, 54 k-points, 364-point k-mesh for the density of states): 73 s on 16 vCPUs (Intel Xeon)."]}}